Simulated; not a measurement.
{"formula": "CuC2O4·3H2O", "space_group": "Pcca", "property": "relaxed structure and formation energy", "method": {"name": "r²SCAN+rVV10", "program": "dft", "known_error": "On molecular and organic crystals with hydrogen in our tests, none with a Hubbard U, it put 14 formation energies 0.1 eV per atom below their measured enthalpies, and made volumes 5% too small, on average. Its competing phases and elements may have used any of our builds. Put on one zero, their energies agreed within 0.13 meV per atom in nine of ten, but about one magnetic run in fifty ended in another state."}, "notes": ["The hull is built from a list of measured and predicted phases of these elements, in the same method. Most of those were relaxed by a learned potential and then loosely by DFT, which in a few left the potential's cell as it was.", "In our tests the cohesive energies of 22 transition metals missed by 0.4 eV per atom on average, and a compound carries its elements' errors in proportion.", "The formation energy leaves out zero-point energy, which matters with so much hydrogen.", "A label such as H1 counts that element's sites, in the structure's order.", "The formation energy is relative to fcc Cu, H₂ molecules, graphite and O₂ molecules.", "Our list of phases has no other structure of this formula, so none was compared.", "r²SCAN binds monovalent Cu in oxides too weakly against divalent Cu and the metal, by about 0.1 eV for each Cu atom in our test against measurement. So it makes Cu₂O unstable against CuO and Cu, though the real one is stable.", "Without a U, the gap in r²SCAN+rVV10 of a compound with moments on an open d shell can be several times too narrow.", "r²SCAN+rVV10 can choose the wrong magnetic order, or give one to a crystal that really has none."], "values": {"formation_energy_eV_per_atom": -1.059, "energy_above_hull_meV_per_atom": 60, "cohesive_energy_eV_per_atom": 4.4, "band_gap_eV": 1.07, "gap_is_direct": true, "least_direct_gap_eV": 1.07, "density_g_per_cm3": 2.21, "volume_Å3_per_atom": 9.64, "magnetic_order": "antiferromagnetic", "kind_of_order_is_decided_in_this_method": true, "net_moment_μB_per_formula_unit": 0.0, "dimensions_of_bonding": 1, "is_polar": false, "nearest_neighbours_Å": {"H–O": 0.97, "C–O": 1.25, "Cu–O": 1.94}, "neighbours": {"Cu": "6 O (2 at 1.94, 2 at 2.16 and 2 at 2.17 Å) [CuO₆ octahedron, uneven bonds, angles 80 to 104°]", "H1 and H3": "1 O at 0.97 to 0.98 Å, facing 1 O at 1.81 to 1.82 Å (O–H···O 156 to 162°)", "H2": "1 O at 0.99 Å, facing 1 O at 1.69 Å (O–H···O 170°)", "C": "2 O at 1.25 and 1.27 Å (125° apart) and 1 C at 1.53 Å", "O1": "2 H at 0.98 Å (102° apart)", "O2 and O3": "1 C at 1.25 to 1.27 Å and 1 Cu at 1.94 to 2.17 Å (C–O–Cu 108 to 116°)", "O4": "2 H at 0.97 and 0.99 Å (107° apart) and 1 Cu at 2.16 Å"}, "lowest_mixture_of_other_formulas": [{"formula": "H2O", "space_group": "R-3", "share_of_atoms": 0.562, "formation_energy_eV_per_atom": -1.067, "structure_is_from": "the Materials Project"}, {"formula": "CO2", "space_group": "Pa-3", "share_of_atoms": 0.375, "formation_energy_eV_per_atom": -1.384, "structure_is_from": "the Materials Project"}, {"formula": "Cu", "share_of_atoms": 0.062}], "energy_above_that_mixture_meV_per_atom": 60}, "measured": ["Measured at 294 K: a = 9.760 Å, b = 6.601 Å and c = 10.500 Å (Wu and Zhai, Acta Crystallographica E, 2007; COD 2212227). The relaxed volume is 8.8% smaller. In the measured cell, the relaxed fractional coordinates put every atom but H within 0.25 Å of its measured place, and every H within 0.50 Å. A measured place of H is often rough, above all where it was found with X-rays, which hardly see H and put it too near the atom that it is bonded to.", "Measured: volume 10.57 Å³/atom (294 K, diffraction)."], "structure": {"cell": {"a": 9.372, "b": 6.599, "c": 9.973}, "sites": [["Cu", "4d", 0.25, 0, 0.1285], ["H", "8f", 0.0331, 0.4126, 0.1805], ["H", "8f", 0.1159, 0.3016, 0.7781], ["H", "8f", 0.2558, 0.2076, 0.358], ["C", "8f", 0.0136, 0.1032, 0.4675], ["O", "4c", 0, 0.5058, 0.25], ["O", "8f", 0.083, 0.1708, 0.1089], ["O", "8f", 0.1278, 0.1914, 0.4942], ["O", "8f", 0.1684, 0.1748, 0.7947]], "relaxed_in": "r²SCAN+rVV10", "before_relaxation": {"source": "a measured one from the Crystallography Open Database", "space_group": "Pcca", "cell": {"a": 9.76, "b": 6.601, "c": 10.5}, "sites": [["Cu", "4d", 0.25, 0, 0.141], ["H", "8f", 0.0302, 0.4266, 0.1806], ["H", "8f", 0.1584, 0.3266, 0.7572], ["H", "8f", 0.2378, 0.2209, 0.3497], ["C", "8f", 0.0185, 0.1065, 0.471], ["O", "4c", 0, 0.5102, 0.25], ["O", "8f", 0.0679, 0.1815, 0.1019], ["O", "8f", 0.1318, 0.1785, 0.5017], ["O", "8f", 0.1864, 0.2005, 0.7926]]}}, "notes_on_the_results": {"notes": ["DFT reaches this structure both by itself and after a learned potential has taken the relaxation's first steps. No distortion of lower symmetry was looked for, except any that an order of spins or orbitals brings, so the crystal may be unstable against one.", "Its volume ends 9% smaller than in the measured structure from which it began. The calculation leaves out thermal and zero-point expansion.", "The strongest bonds, judged by their lengths, form chains and separate H₂O groups, and the shortest contact between those is H–O at 1.69 Å. Between atoms other than H it is O–O at 2.67 Å.", "The relaxed crystal is itself among the listed phases, one from the Materials Project, and the Materials Project or the COD lists a sample in its space group.", "The band gap is direct, at the zone-boundary point k = (0.5, 0.5, 0). The valence bands are as high at the zone-boundary point k = (0.5, 0, 0), to within 0.01 eV. Here k is in the reciprocal axes of the conventional cell."]}, "run_times": {"relaxation_and_ground_state": ["The learned potential PET-MAD, first guess at the structure, which DFT may not use (64 atoms): 28 s on 4 vCPUs (AMD EPYC).", "r²SCAN+rVV10 single point, 24 runs: from 11 s (64 atoms, 45 k-points, light settings) to 51 s (128 atoms, 3×3×3 k-mesh, spin-polarised, light settings) on 16 vCPUs, summing to 11 min.", "r²SCAN+rVV10 relaxation, 4 runs (64 atoms, spin-polarised): from 31 s (72 k-points, 2 steps) to 97 s (72 k-points, 5 steps) on 16 vCPUs (AMD EPYC), summing to 3.8 min.", "r²SCAN+rVV10 single point with band energies, 2 runs (64 atoms, 72 k-points, spin-polarised): 97 s (bands at 26 k-points) and 1.7 min (bands at 56 k-points) on 16 vCPUs (AMD EPYC).", "Together these used 4.8 vCPU-hours."]}}